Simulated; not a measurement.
{"formula": "Mg(NH3)2I2", "space_group": "C2/m", "property": "electric field gradients and quadrupole couplings", "method": {"name": "r²SCAN+rVV10", "program": "dft", "known_error": "In our tests on 74 crystals, 83 quadrupole couplings of various elements lay typically 10% from the measured ones, and within 25% four times in five, though small ones can be far off."}, "notes": ["The gradients are for atoms at rest. Vzz is the tensor's principal value of largest size. A coupling is the size of eQVzz/h, for the isotope's tabulated quadrupole moment Q (Stone, IAEA, INDC(NDS)-0833, 2021). A site's number counts its element's sites in the structure's order.", "Spin–orbit coupling is left out, which can move the gradients at and beside I. In our tests it moved some heavy elements' by next to nothing, and Bi's in Bi₂Se₃ by over half.", "Our tests had no ²H, and no ¹⁴N in a molecule. Where water or a CH₃, NH₃ or NH₄ group turns, a measured coupling is an average, and can be far smaller.", "The remaining notes are on the crystal's structure and ground state.", "The gap in r²SCAN+rVV10 is typically 20 to 30% too narrow, by our tests.", "With spin–orbit coupling a gap in r²SCAN+rVV10 is usually too narrow, so it needn't be nearer the real one than the gap without."], "structure": {"cell": {"a": 8.918, "b": 8.704, "c": 4.268, "beta": 90.98}, "sites": [["Mg", "2a", 0, 0, 0], ["N", "4i", 0.2387, 0, 0.0033], ["H", "4i", 0.2838, 0, 0.7857], ["H", "8j", 0.216, 0.4069, 0.8846], ["I", "4h", 0, 0.2393, 0.5]], "relaxed_in": "r²SCAN+rVV10", "starting_structure": "a guess, made by putting other elements into another crystal's structure, and relaxing or resizing it with learned potentials"}, "values": {"sites": {"Mg": {"Vzz_1e21_V_per_m2": -4.1, "asymmetry": 0.01, "isotope": "25Mg", "quadrupole_coupling_size_MHz": 19.7, "highest_NQR_line_MHz": 5.92}, "N": {"Vzz_1e21_V_per_m2": -6.1, "asymmetry": 0.03, "isotope": "14N", "quadrupole_coupling_size_MHz": 3.01, "highest_NQR_line_MHz": 2.28}, "H1": {"Vzz_1e21_V_per_m2": 3.55, "asymmetry": 0.07, "isotope": "2H", "quadrupole_coupling_size_MHz": 0.245, "highest_NQR_line_MHz": 0.188}, "H2": {"Vzz_1e21_V_per_m2": 3.43, "asymmetry": 0.09, "isotope": "2H", "quadrupole_coupling_size_MHz": 0.237, "highest_NQR_line_MHz": 0.183}, "I": {"Vzz_1e21_V_per_m2": -12.6, "asymmetry": 0.2, "Vzz_axis": "at 52° to the line to its nearest atom, an H", "isotope": "127I", "quadrupole_coupling_size_MHz": 210, "highest_NQR_line_MHz": 62.5}}}, "ground_state": {"method": "r²SCAN+rVV10", "program": "dft", "energy_above_hull_meV_per_atom": 0, "magnetic_order": "none"}, "notes_on_the_results": {"notes": ["By Löwdin's projections, I's p orbital along the axis of Vzz holds 1.94 electrons, and the two across it 1.89 each on average. These counts move charge from anions to cations, so they compare only between sites with like neighbours, and to about 0.03 electron. In our tests an imbalance of under 0.2 electron followed the gradient poorly."]}, "run_times": {"this_property": ["r²SCAN+rVV10 single point with electric field gradients (11 atoms, 216 k-points): 7 s on 16 vCPUs (Intel Xeon).", "r²SCAN+rVV10 single point (11 atoms, 216 k-points): 4 s on 16 vCPUs (AMD EPYC).", "Together these used 2.9 vCPU-minutes."]}}